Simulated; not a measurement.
{"series": "surface segregation, as the crystal changes (dopant: Ga; face: (001)-2×1; cover: none; strain: strained by −3.0% in its plane)", "what_changes": "the crystal", "about": "These values are gathered from the members' own records, and the series may have further members that aren't given here. A pair of members is compared in the methods that have both. The methods disagree on it if two put it in opposite orders, each by more than any stated margin, and it's otherwise too close to tell if one is within that margin. Signs are counted likewise. A percentage is null where the mean size is within the margin. Agreement between methods doesn't show that they're right.", "quantities": [{"quantity": "the segregation energy from a deep layer to the lowest site in the outermost layer of the atoms that it replaces, with any cover left in place, in eV", "methods_and_checks": ["Plane-wave PAW DFT on slabs in the DFT code, with no zero-point terms. The structures were relaxed with r²SCAN+rVV10, and any other method is a single point on those. This sort of step missed our check against measurements. Against 6 measured segregation enthalpies on Si(001) and Ge(001), r²SCAN+rVV10 was off by 0.29 eV on average (53% of their mean size), and too low in 4. On the same structures the error was 0.30 eV (53%) in HSE06-D3(BJ), 0.26 eV (47%) in rev-vdW-DF2, 0.28 eV (51%) in RPBE. Of 9 differences over 0.3 eV between those cases, r²SCAN+rVV10 had the right sign in 8, and was off by 0.39 eV (72%) on average. The references are all one laboratory's, from growth that may not have reached equilibrium, and no compound was checked. RPBE has no dispersion term, so can put a state that dispersion binds, as it does a large adsorbed molecule, far too high. The methods' agreement is therefore also counted without it. "], "members": [{"member": "Ge, in a cell of four dimers", "r²SCAN+rVV10": -0.37, "HSE06-D3(BJ)": -0.43, "rev-vdW-DF2": -0.33, "RPBE": -0.4}, {"member": "Si", "note": "Its own record lists a doubt. The program warned of one of its states in HSE06-D3(BJ).", "r²SCAN+rVV10": -1.02, "HSE06-D3(BJ)": -1.24, "rev-vdW-DF2": -0.83, "RPBE": -0.81}], "agreement": {"margin": 0.03, "all methods but RPBE": {"on_each_member's_sign": {"agree": 2, "disagree": 0}, "on_each_pair's_order": {"agree": 1, "disagree": 0}}, "all methods": {"on_each_member's_sign": {"agree": 2, "disagree": 0}, "on_each_pair's_order": {"agree": 1, "disagree": 0}}, "HSE06-D3(BJ) against r²SCAN+rVV10": {"on_each_member's_sign": {"agree": 2, "disagree": 0}, "on_each_pair's_order": {"agree": 1, "disagree": 0}, "mean_difference": -0.14, "mean_absolute_difference_as_percent_of_the_mean_size": 20.1, "mean_absolute_difference_in_changes_between_members_as_percent_of_their_mean_size": 24.6}, "rev-vdW-DF2 against r²SCAN+rVV10": {"on_each_member's_sign": {"agree": 2, "disagree": 0}, "on_each_pair's_order": {"agree": 1, "disagree": 0}, "mean_difference": 0.115, "mean_absolute_difference_as_percent_of_the_mean_size": 16.5, "mean_absolute_difference_in_changes_between_members_as_percent_of_their_mean_size": 23.1}, "RPBE against r²SCAN+rVV10": {"on_each_member's_sign": {"agree": 2, "disagree": 0}, "on_each_pair's_order": {"agree": 1, "disagree": 0}, "mean_difference": 0.09, "mean_absolute_difference_as_percent_of_the_mean_size": 17.3, "mean_absolute_difference_in_changes_between_members_as_percent_of_their_mean_size": 36.9}}}, {"quantity": "the segregation energy from a deep layer to the lowest site in the second outermost layer of the atoms that it replaces, with any cover left in place, in eV", "methods_and_checks": ["Plane-wave PAW DFT on slabs in the DFT code, with no zero-point terms. The structures were relaxed with r²SCAN+rVV10, and any other method is a single point on those. This sort of step missed our check against measurements. Against 6 measured segregation enthalpies on Si(001) and Ge(001), r²SCAN+rVV10 was off by 0.29 eV on average (53% of their mean size), and too low in 4. On the same structures the error was 0.30 eV (53%) in HSE06-D3(BJ), 0.26 eV (47%) in rev-vdW-DF2, 0.28 eV (51%) in RPBE. Of 9 differences over 0.3 eV between those cases, r²SCAN+rVV10 had the right sign in 8, and was off by 0.39 eV (72%) on average. The references are all one laboratory's, from growth that may not have reached equilibrium, and no compound was checked. RPBE has no dispersion term, so can put a state that dispersion binds, as it does a large adsorbed molecule, far too high. The methods' agreement is therefore also counted without it. "], "members": [{"member": "Ge, in a cell of four dimers", "r²SCAN+rVV10": 0.02, "HSE06-D3(BJ)": 0.0, "rev-vdW-DF2": 0.02, "RPBE": -0.02}, {"member": "Si", "note": "Its own record lists a doubt. The program warned of one of its states in HSE06-D3(BJ).", "r²SCAN+rVV10": -0.44, "HSE06-D3(BJ)": -0.6, "rev-vdW-DF2": -0.31, "RPBE": -0.29}], "agreement": {"margin": 0.03, "all methods but RPBE": {"on_each_member's_sign": {"agree": 1, "disagree": 0, "too_close_to_tell": 1}, "on_each_pair's_order": {"agree": 1, "disagree": 0}}, "all methods": {"on_each_member's_sign": {"agree": 1, "disagree": 0, "too_close_to_tell": 1}, "on_each_pair's_order": {"agree": 1, "disagree": 0}}, "HSE06-D3(BJ) against r²SCAN+rVV10": {"on_each_member's_sign": {"agree": 1, "disagree": 0, "too_close_to_tell": 1}, "on_each_pair's_order": {"agree": 1, "disagree": 0}, "mean_difference": -0.09, "mean_absolute_difference_as_percent_of_the_mean_size": 39.1, "mean_absolute_difference_in_changes_between_members_as_percent_of_their_mean_size": 30.4}, "rev-vdW-DF2 against r²SCAN+rVV10": {"on_each_member's_sign": {"agree": 1, "disagree": 0, "too_close_to_tell": 1}, "on_each_pair's_order": {"agree": 1, "disagree": 0}, "mean_difference": 0.065, "mean_absolute_difference_as_percent_of_the_mean_size": 28.3, "mean_absolute_difference_in_changes_between_members_as_percent_of_their_mean_size": 28.3}, "RPBE against r²SCAN+rVV10": {"on_each_member's_sign": {"agree": 1, "disagree": 0, "too_close_to_tell": 1}, "on_each_pair's_order": {"agree": 1, "disagree": 0}, "mean_difference": 0.055, "mean_absolute_difference_as_percent_of_the_mean_size": 41.3, "mean_absolute_difference_in_changes_between_members_as_percent_of_their_mean_size": 41.3}}}]}